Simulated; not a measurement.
{"material": "amorphous SiO₂/largely crystalline HfO₂ with an oxide layer of 75% P and 25% La", "family": "dipole layers between amorphous silica and largely crystalline hafnia", "design": {"dopant": "La", "codopant": "P", "share": 75}, "added_cations_1e14_per_cm2": {"La": 1.81, "P": 5.44}, "method": "Learned potentials made this structure. NEP89 quenched the two films, and PET-MAD relaxed them, and then, with every mass set to 25 u, melted the middle of the stack at 5000 K, held it at 3200 K for 4.5 ps, cooled it to 1400 K in 9 ps and then to 100 K, and relaxed it. r²SCAN at 500 eV (PAW, Γ point, dipole correction) then relaxed it for up to 12 steps, towards 0.12 eV/Å. Atoms tagged 0 stayed where the potentials put them, and those tagged 2 moved as one body. The undoped stacks' and crystalline oxides' values were calculated beforehand in the DFT code, with the same PAW files. A threshold shift is the vacuum step of a blank, which is the same stack with a layer of HfO₂, less this stack's. In trials with P alone, no chain of bonds joined the silica to the hafnia in 3 of 16 cells. The shift of such a cell is that of two separate faces with the oxide between them, and not of a bonded gate stack.", "check_against_measurements": "This method missed its check: for six elements, differences between mean shifts were 0.32 V off, where 0.25 was allowed and predicting no change gives 0.44. That supports a large change's direction, and not its size. The other quantities are unchecked. No measured shift was compared for P.", "limits": "There is no silicon channel, gate metal or fixed charge, and the layer was put at the interface by hand. The potentials have no explicit long-range electrostatics. PET-MAD's energies favour large dipoles more than r²SCAN's do, so it probably exaggerates differences between layers. The slab's free faces can set its gap. The melt's height is fixed by an assumed volume for each oxide, which the added thickness mostly repeats.", "note": "This is one small glass. Its step scatters from glass to glass by 0.6 to 1.2 V, depending on the layer, so only the mean of many is a prediction. A state's shares are as the DFT code divides it among the atoms, and another division would give other shares.", "zero_of_the_shifts": "The blank only adds HfO₂ to HfO₂, which should shift nothing, yet its vacuum step lies 0.26 ± 0.05 V from that of the stack with no layer, for an unknown cause. So the zero of these shifts is unsure by about that much, and those from the blank were mostly more negative than the measured ones.", "threshold_shift_of_all_cells_V": {"mean": -0.51, "standard_error": 0.103, "cells": 127, "mean_from_the_stack_with_no_layer": -0.246}, "r2SCAN": {"vacuum_step_hafnia_less_silica_eV": -2.45, "slab_gap_eV": 3.442, "highest_filled_state_shares": {"O": 0.95, "Si": 0.05, "Hf": 0.0, "La": 0.0, "P": 0.0}, "lowest_empty_state_shares": {"O": 0.4, "Si": 0.0, "Hf": 0.6, "La": 0.0, "P": 0.0}, "threshold_shift_V": 1.5, "largest_force_left_eV_per_angstrom": 0.104, "dopants": {"La": {"effective_coordination_number": 4.67, "oxygen_bond_angstrom": 2.377, "share_of_its_oxygens_on_Si": 0.1, "share_of_its_oxygens_on_Hf": 0.4}, "P": {"effective_coordination_number": 3.93, "oxygen_bond_angstrom": 1.538, "share_of_its_oxygens_on_Si": 0.26, "share_of_its_oxygens_on_Hf": 0.48}}, "Si_O_Si_bridges": 45, "oxygens_on_one_Si": 7, "O_O_bonds": 0}, "structure_from_the_learned_potentials": {"cell_angstrom": [10.5, 10.5, 30.0], "elements": "O O O O Si O O Si O O O Si O O Si O O Si O O O O O O O O O O Si O Si O Si O O Si O Si O O O O Si O Si O O Si O O Si Si Si O O Si O O O O O Si Si O Si Si O Si Si Si O O O O O O O O O O Hf Hf Hf Hf Hf O Hf O O Hf Hf O O O O O O O O Hf O O O Hf Hf O Hf O O Hf Hf O Hf O O Hf O O O O O O Hf O O Hf Hf Hf O O Hf Hf Hf O Hf O O O O O O O O O O La P O O P O O O O P La P O O O O O P O O O O P O O", "tags": "01000010101100001000110010110110011101110110101010101000111111100011011021212121222121112212122222112212122111122221211112211211211122221111122111111111111111111111111111", "positions_angstrom": [[1.927, 1.31, 7.599], [6.424, 7.316, 11.977], [3.949, 4.829, 5.828], [0.362, 1.265, 5.478], [1.901, 1.433, 5.966], [4.692, 8.739, 5.344], [5.249, 9.425, 12.273], [2.369, 4.428, 5.958], [10.333, 3.608, 11.657], [0.579, 6.617, 7.401], [1.708, 7.184, 10.989], [0.853, 6.346, 13.958], [9.398, 4.539, 7.179], [5.057, 4.369, 8.028], [8.849, 8.543, 6.023], [2.846, 0.21, 5.451], [2.255, 8.651, 17.21], [0.757, 1.27, 8.715], [10.086, 7.746, 5.302], [2.122, 8.178, 5.822], [9.166, 1.127, 11.662], [0.262, 9.273, 11.863], [7.41, 8.107, 5.39], [7.438, 3.297, 8.404], [5.37, 2.806, 9.927], [5.612, 6.641, 6.637], [4.846, 7.982, 9.565], [2.742, 9.901, 12.015], [5.364, 5.053, 6.597], [10.34, 6.918, 12.823], [4.096, 0.075, 12.603], [6.166, 9.104, 7.462], [8.04, 3.655, 6.927], [1.058, 1.32, 12.333], [0.11, 5.065, 9.504], [8.538, 8.219, 9.221], [9.86, 1.13, 7.911], [10.179, 2.159, 12.328], [4.326, 1.301, 11.591], [0.916, 2.637, 9.565], [2.357, 2.89, 5.404], [8.501, 9.801, 9.731], [5.764, 6.856, 10.428], [6.804, 4.389, 6.116], [0.847, 3.979, 10.441], [1.598, 4.3, 7.413], [4.264, 6.302, 11.268], [5.981, 8.136, 6.154], [6.835, 0.984, 10.964], [1.528, 5.65, 5.203], [5.379, 1.294, 10.382], [9.491, 1.085, 6.323], [6.12, 3.987, 9.171], [8.904, 10.156, 5.872], [3.611, 9.394, 7.65], [0.962, 7.053, 5.884], [2.206, 4.599, 11.044], [9.735, 7.58, 10.155], [7.194, 7.48, 9.604], [1.111, 0.158, 9.866], [6.276, 5.294, 10.092], [8.105, 0.054, 11.09], [2.736, 6.063, 11.608], [8.875, 8.168, 7.597], [4.966, 9.235, 8.54], [0.256, 5.11, 7.917], [2.288, 6.07, 13.256], [0.234, 7.711, 11.406], [3.306, 9.262, 6.05], [1.323, 10.435, 11.477], [5.074, 0.166, 9.287], [8.444, 2.309, 6.103], [2.562, 6.468, 24.735], [2.51, 0.024, 21.075], [2.558, 1.219, 24.738], [4.16, 0.08, 19.058], [6.06, 8.908, 24.794], [9.549, 0.206, 21.131], [4.307, 1.258, 22.784], [6.78, 4.97, 17.157], [9.561, 5.097, 23.264], [4.31, 2.511, 24.368], [0.811, 7.76, 24.365], [9.741, 4.086, 19.309], [7.809, 7.761, 24.365], [4.307, 0.545, 14.096], [0.901, 6.59, 20.728], [0.982, 0.17, 18.985], [7.809, 1.261, 22.783], [0.81, 2.51, 24.366], [0.778, 1.362, 20.656], [2.561, 8.908, 24.797], [4.21, 8.115, 19.114], [0.812, 3.982, 22.977], [0.806, 1.259, 22.782], [2.561, 3.66, 24.795], [9.559, 6.465, 24.736], [7.807, 6.51, 22.781], [4.281, 5.272, 19.101], [2.477, 9.231, 19.378], [6.058, 6.467, 24.736], [9.56, 3.656, 24.789], [2.514, 7.812, 20.84], [2.563, 10.347, 23.269], [0.631, 1.214, 17.272], [6.06, 1.218, 24.738], [6.06, 5.097, 23.265], [8.964, 9.318, 18.526], [9.668, 5.366, 21.092], [7.764, 6.31, 20.671], [4.353, 1.452, 20.59], [7.81, 9.234, 22.978], [6.06, 10.347, 23.268], [9.561, 8.905, 24.789], [6.061, 3.659, 24.792], [7.961, 1.446, 20.73], [4.308, 6.508, 22.779], [8.199, 0.773, 16.538], [6.132, 9.231, 17.26], [6.165, 2.575, 20.481], [5.952, 5.365, 21.142], [4.31, 3.981, 22.978], [4.31, 7.759, 24.366], [9.607, 2.694, 20.84], [7.204, 0.552, 18.936], [7.811, 2.511, 24.366], [5.851, 9.363, 19.226], [5.904, 3.945, 18.925], [4.31, 9.232, 22.979], [2.618, 5.315, 21.124], [2.602, 3.972, 19.523], [4.385, 6.686, 20.586], [9.562, 10.346, 23.266], [0.814, 9.233, 22.979], [2.561, 5.096, 23.265], [7.81, 3.983, 22.977], [6.011, 0.051, 21.086], [8.323, 6.533, 15.912], [7.756, 4.547, 19.591], [6.492, 2.428, 17.514], [2.539, 2.574, 20.937], [9.56, 1.214, 24.738], [0.809, 6.508, 22.781], [0.967, 5.245, 19.209], [8.437, 4.105, 15.323], [4.135, 10.36, 16.153], [7.663, 1.486, 17.753], [0.89, 7.345, 15.322], [0.222, 9.686, 16.167], [8.155, 5.191, 16.562], [9.335, 7.977, 20.85], [2.403, 9.284, 14.853], [0.08, 2.855, 16.046], [4.152, 2.778, 18.967], [9.489, 8.161, 19.308], [8.094, 8.836, 16.147], [6.496, 8.639, 12.735], [9.331, 4.79, 17.437], [0.221, 4.88, 14.529], [8.718, 6.901, 18.834], [0.548, 7.996, 19.174], [6.331, 7.73, 20.34], [1.45, 8.757, 15.882], [7.778, 9.428, 12.258], [9.644, 2.627, 13.818], [8.849, 2.186, 18.484], [6.608, 8.552, 14.231], [9.894, 3.636, 14.963], [0.92, 2.729, 18.862], [2.38, 1.209, 16.723]]}, "structure_after_r2SCAN": {"cell_angstrom": [10.5, 10.5, 30.0], "elements": "O O O O Si O O Si O O O Si O O Si O O Si O O O O O O O O O O Si O Si O Si O O Si O Si O O O O Si O Si O O Si O O Si Si Si O O Si O O O O O Si Si O Si Si O Si Si Si O O O O O O O O O O Hf Hf Hf Hf Hf O Hf O O Hf Hf O O O O O O O O Hf O O O Hf Hf O Hf O O Hf Hf O Hf O O Hf O O O O O O Hf O O Hf Hf Hf O O Hf Hf Hf O Hf O O O O O O O O O O La P O O P O O O O P La P O O O O O P O O O O P O O", "tags": "01000010101100001000110010110110011101110110101010101000111111100011011021212121222121112212122222112212122111122221211112211211211122221111122111111111111111111111111111", "positions_angstrom": [[1.927, 1.31, 7.599], [6.509, 7.309, 11.9], [3.949, 4.829, 5.828], [0.362, 1.265, 5.478], [1.901, 1.433, 5.966], [4.692, 8.739, 5.344], [5.295, 9.408, 12.101], [2.369, 4.428, 5.958], [10.512, 3.541, 11.699], [0.579, 6.617, 7.401], [1.704, 7.052, 10.946], [0.783, 5.964, 13.8], [9.398, 4.539, 7.179], [5.057, 4.369, 8.028], [8.849, 8.543, 6.023], [2.846, 0.21, 5.451], [2.28, 8.144, 16.958], [0.757, 1.27, 8.715], [10.086, 7.746, 5.302], [2.122, 8.178, 5.822], [9.276, 1.085, 11.346], [0.29, 9.112, 11.842], [7.41, 8.107, 5.39], [7.438, 3.297, 8.404], [5.35, 2.786, 9.901], [5.612, 6.641, 6.637], [4.867, 7.973, 9.558], [2.786, 9.736, 11.791], [5.364, 5.053, 6.597], [10.302, 6.661, 12.704], [4.061, -0.037, 12.46], [6.166, 9.104, 7.462], [8.04, 3.655, 6.927], [1.119, 1.134, 12.25], [0.116, 5.011, 9.51], [8.505, 8.15, 9.186], [9.86, 1.13, 7.911], [10.279, 2.017, 12.161], [4.301, 1.272, 11.569], [0.944, 2.583, 9.592], [2.357, 2.89, 5.404], [8.377, 9.721, 9.681], [5.781, 6.817, 10.388], [6.804, 4.389, 6.116], [0.923, 3.946, 10.408], [1.598, 4.3, 7.413], [4.293, 6.314, 11.288], [5.981, 8.136, 6.154], [6.841, 1.017, 10.994], [1.528, 5.65, 5.203], [5.382, 1.291, 10.383], [9.491, 1.085, 6.323], [6.116, 3.965, 9.164], [8.904, 10.156, 5.872], [3.611, 9.394, 7.65], [0.962, 7.053, 5.884], [2.345, 4.522, 10.864], [9.708, 7.515, 10.113], [7.188, 7.344, 9.501], [1.064, 0.061, 9.783], [6.253, 5.233, 10.134], [8.092, 0.05, 11.009], [2.776, 5.96, 11.537], [8.875, 8.168, 7.597], [4.966, 9.235, 8.54], [0.256, 5.11, 7.917], [2.245, 5.775, 13.146], [0.223, 7.56, 11.35], [3.306, 9.262, 6.05], [1.33, 10.263, 11.362], [5.106, 0.152, 9.295], [8.444, 2.309, 6.103], [2.542, 5.758, 24.436], [2.497, -0.657, 20.792], [2.538, 0.509, 24.439], [4.166, -0.57, 18.763], [6.04, 8.198, 24.495], [9.532, -0.469, 20.836], [4.287, 0.548, 22.485], [6.709, 4.416, 16.985], [9.54, 4.387, 22.965], [4.29, 1.802, 24.069], [0.791, 7.05, 24.067], [9.729, 3.44, 19.036], [7.789, 7.051, 24.067], [4.181, 0.299, 13.994], [0.869, 5.944, 20.427], [0.998, -0.444, 18.689], [7.789, 0.551, 22.484], [0.79, 1.8, 24.068], [0.764, 0.7, 20.368], [2.541, 8.199, 24.499], [4.203, 7.468, 18.839], [0.792, 3.272, 22.679], [0.786, 0.55, 22.483], [2.54, 2.95, 24.497], [9.539, 5.755, 24.437], [7.787, 5.801, 22.482], [4.225, 4.639, 18.816], [2.471, 8.591, 19.084], [6.038, 5.757, 24.437], [9.54, 2.946, 24.49], [2.487, 7.142, 20.532], [2.542, 9.637, 22.97], [0.679, 0.673, 16.984], [6.04, 0.508, 24.439], [6.04, 4.387, 22.966], [8.977, 8.739, 18.306], [9.65, 4.699, 20.801], [7.74, 5.654, 20.385], [4.351, 0.786, 20.309], [7.79, 8.524, 22.679], [6.04, 9.637, 22.969], [9.541, 8.195, 24.49], [6.041, 2.949, 24.494], [7.965, 0.801, 20.439], [4.288, 5.798, 22.48], [8.155, 0.223, 16.259], [6.17, 8.588, 17.023], [6.158, 1.905, 20.248], [5.916, 4.666, 20.817], [4.29, 3.272, 22.68], [4.29, 7.049, 24.067], [9.604, 2.031, 20.578], [7.16, -0.062, 18.648], [7.79, 1.802, 24.068], [5.844, 8.694, 18.963], [5.874, 3.341, 18.715], [4.29, 8.522, 22.68], [2.586, 4.64, 20.848], [2.58, 3.311, 19.255], [4.346, 6.028, 20.293], [9.542, 9.637, 22.967], [0.794, 8.523, 22.68], [2.54, 4.387, 22.967], [7.79, 3.273, 22.678], [5.987, -0.638, 20.801], [8.19, 6.011, 15.713], [7.751, 3.879, 19.351], [6.475, 1.854, 17.277], [2.522, 1.9, 20.663], [9.54, 0.505, 24.44], [0.789, 5.798, 22.482], [0.953, 4.604, 18.926], [8.382, 3.605, 15.153], [4.224, 9.799, 15.902], [7.631, 0.898, 17.494], [0.8, 6.9, 15.195], [0.269, 9.254, 15.923], [8.069, 4.668, 16.374], [9.393, 7.31, 20.596], [2.426, 8.731, 14.591], [0.094, 2.422, 15.863], [4.157, 2.136, 18.737], [9.478, 7.551, 19.052], [8.145, 8.316, 15.906], [6.514, 8.642, 12.63], [9.266, 4.295, 17.24], [0.148, 4.51, 14.397], [8.621, 6.345, 18.587], [0.52, 7.338, 18.848], [6.288, 7.061, 20.11], [1.466, 8.283, 15.645], [7.806, 9.46, 12.246], [9.627, 2.262, 13.64], [8.828, 1.562, 18.239], [6.514, 8.518, 14.134], [9.873, 3.222, 14.813], [0.899, 2.099, 18.615], [2.431, 0.666, 16.499]]}, "run_times": ["melt and quench of 2 cells with the learned potential PET-MAD, 64 runs (170 atoms): 2,454 to 5,757 s each on 4 vCPUs (AMD EPYC, Intel Xeon).", "r²SCAN relaxation, 128 runs (170 atoms): 108 to 1,222 s each on 16 vCPUs (AMD EPYC, Intel Xeon).", "HSE06 single point, 4 runs (170 atoms): 408 to 921 s each on 16 vCPUs (AMD EPYC, Intel Xeon)."]}